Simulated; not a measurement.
{"step": "CH3CO* + O* → CH2CO* + OH*", "face": "Ir(111)", "about": "Part of a network of reactions for the thermal atomic layer deposition of Ir on itself. The slab was cut from the crystal at rev-vdW-DF2's lattice (a = 3.859 Å), and is 11.1 Å thick, with its lowest 67% of atoms held. In rev-vdW-DF2's tests of this slab with Cl, CO and an adatom, a finer k-mesh than the energies' moved an energy of adsorption by up to 0.02 eV (1.0%), a wider cell (where the site was the same) by 0.05 eV (2.3%), and more held layers by 0.06 eV (2.9%), where the percentages are of those energies' mean size.", "method": "Plane-wave PAW DFT in our DFT code. rev-vdW-DF2 made the structures and vibrations, from starts that learned potentials proposed, and r²SCAN+rVV10, optB88-vdW and RPBE are single points on those structures. optB88-vdW is close kin to rev-vdW-DF2, so their agreement shows little, and RPBE has no dispersion, so it binds large fragments too weakly. A star marks what is adsorbed. Each fragment is alone in its cell on a clean face, where a film that grows is crowded and rough. Energies are electronic, with no zero-point energy unless they say so. The slab is Ir96, with its lowest 64 atoms held, in a cell of 1.03 nm² by 27.5 Å, with a dipole correction. Its k-mesh is 2×2 shifted for structures and 3×3 shifted for energies, which are extrapolated from a Gaussian smearing of 0.2 eV. Each energy had a search for lower electronic states. rev-vdW-DF2's also tested for a magnet, and the other methods have spin only where it found one. Wavenumbers are with the slab held still, so by the reduced mass the stretch of a bond to one of its atoms is too low, by up to about half where that atom is much the lighter. Reactants and products are each at their lowest found, and apart, from runs that aren't among those timed here. Atoms count as bonded within 1.22 times the sum of their covalent radii plus 0.1 Å, and hollows of different stacking aren't told apart.", "search": "The learned potential PET-MAD began 18 scans and 40 guesses with the bonds half made, and refined the lowest, which it also tried at 24 other places. DFT tried 2 of the lowest paths, and a lower one may exist. Moves between sites and conformers are taken to be faster than the step. One calculator jumped between all these structures, which is the likely cause of any warning on its trajectory's energy.", "known_errors": ["Against 15 barriers of small molecules on Ru, Rh, Ir and NiAl, derived from measurements (three are those of functionals that match molecular beams, one of them RPBE), the mean absolute error was 0.41 eV (46% of the mean size) in rev-vdW-DF2, 0.50 (55%) in r²SCAN+rVV10, 0.35 (39%) in optB88-vdW and 0.16 (18%) in RPBE. On average rev-vdW-DF2 put the 7 from the gas 0.56 eV (77%) too low, the 5 splittings on the surface 0.29 eV (31%) too low and the 3 recombinations 0.28 eV (22%) too high. In rev-vdW-DF2, 29 differences between them of over 0.2 eV (0.87 on average) were 58% off, and 86% had the right sign. So rev-vdW-DF2 missed our pass mark (0.2 eV and 25%, with differences under 50% off and 85% right in sign). RPBE met it. Trends between faces are barely tested. No measured case had a halogen, a precursor or a large ligand, or was on Mo or a silicide.", "A random 162 steps were searched again on PET-MAD alone, about three times as hard and from another seed. In rev-vdW-DF2 its top was over 0.1 eV lower (about 14% of a typical barrier) in 24, and that much higher in 11. Only 10 of the lower ones were converged saddles that lead to the products, and those were at most 0.5 eV lower.", "As a test of the program alone, VASP made r²SCAN+rVV10 single points on the same structures for 1099 steps of smaller fragments without spin. Its barriers differed from our DFT code's by a mean 0.004 eV (0.6% of their mean size), and by at most 0.03."], "outcome": "The top is a saddle that was converged on DFT's forces, with a negative curvature along its mode. DFT relaxations from its two sides gave the structures before and after it. Those could stop at 0.05 eV/Å, so either may be a shelf and no true minimum.", "top_above_the_reactants_eV": {"rev-vdW-DF2": 1.24, "r²SCAN+rVV10": 1.29, "optB88-vdW": 1.28, "RPBE": 1.39, "range": "0.15 eV, 12% of their mean size (0.05 eV without RPBE)"}, "reaction_energy_eV": {"rev-vdW-DF2": 0.49, "r²SCAN+rVV10": 0.41, "optB88-vdW": 0.58, "RPBE": 0.69, "range": "0.28 eV, 52% of their mean size (0.17 eV without RPBE)", "signs": "agree"}, "rates": {"about": "By transition-state theory, at kT/h over the highest in free energy of the top and the two sides, with no tunnelling, diffusion or count of equivalent paths. Where two fragments meet, a constant is per site, and is to be multiplied by both coverages. The adsorbate's atoms vibrate harmonically on a rigid slab, with imaginary modes and those under 50 cm⁻¹ raised to that, which understates the entropy of what is loosely bound.", "°C": [200, 300, 400], "forward": {"rev-vdW-DF2_zero_point_change_to_the_top_eV": -0.11, "rev-vdW-DF2_prefactor_over_the_top_at_300_°C_per_s": "6.0e+11", "log10_rate_constant_per_s": {"rev-vdW-DF2": [-0.3, 1.8, 3.3], "r²SCAN+rVV10": [-0.8, 1.4, 2.9], "optB88-vdW": [-0.7, 1.5, 3.0], "RPBE": [-1.9, 0.5, 2.2], "range": [1.6, 1.3, 1.1], "range_without_RPBE": [0.5, 0.4, 0.4]}}, "backward": {"rev-vdW-DF2_zero_point_change_to_the_top_eV": -0.1, "rev-vdW-DF2_prefactor_over_the_top_at_300_°C_per_s": "4.1e+12", "log10_rate_constant_per_s": {"rev-vdW-DF2": [5.6, 6.9, 7.7], "r²SCAN+rVV10": [4.2, 5.7, 6.7], "optB88-vdW": [6.2, 7.3, 8.1], "RPBE": [6.1, 7.3, 8.1], "range": [2.0, 1.6, 1.4], "range_without_RPBE": [2.0, 1.6, 1.4]}}}, "in_rev-vdW-DF2": {"apart": {"CH3CO*": "C to 1 Ir; O to 1 Ir", "O*": "O to 3 Ir", "CH2CO*": "C to 1 Ir; C to 3 Ir; O to 1 Ir", "OH*": "O to 2 Ir"}, "along_the_path": {"before": {"eV_against_the_top_on_the_structures_mesh": -1.3, "parting_C1–H2_Å": 1.1, "forming_H2–O7_Å": 2.84, "bonded": "C to 1 Ir; O to 1 Ir; O to 3 Ir"}, "top": {"eV_against_the_top_on_the_structures_mesh": 0.0, "parting_C1–H2_Å": 1.64, "forming_H2–O7_Å": 1.09, "bonded": "C to 1 Ir; O to 1 Ir; O to 2 Ir"}, "after": {"eV_against_the_top_on_the_structures_mesh": -0.01, "parting_C1–H2_Å": 1.89, "forming_H2–O7_Å": 1.02, "bonded": "C to 1 Ir; O to 1 Ir; O to 2 Ir"}}, "at_the_top": {"bonds_to_the_slab_Å": {"C5–Ir(s)": [2.04], "O6–Ir(s)": [2.07], "O7–Ir(s)": [2.11, 2.12]}, "own_bonds_Å": {"C1–H3": 1.09, "C1–H4": 1.09, "C1–C5": 1.39, "C5–O6": 1.31, "H2–O7": 1.09}, "bader_charge_e": -0.93, "bader_charges_e": {"C1": -0.13, "H2": 0.5, "H3": 0.06, "H4": 0.06, "C5": 0.52, "O6": -0.99, "O7": -0.93}, "work_function_eV": {"clean": 5.75, "with_it": 5.49}, "d_band_centre_of_the_bonded_atoms_when_clean_eV": -2.13, "largest_move_of_a_slab_atom_Å": 0.11, "wavenumbers_cm-1": "160i 157 175 234 274 296 392 462 480 610 636 705 966 1024 1080 1133 1274 1406 1682 3027 3137", "structure_Å": "C1 0.00 0.00 3.07; H2 -1.28 0.71 2.31; H3 0.14 0.51 4.02; H4 -0.44 -1.00 3.07; C5 0.77 0.40 1.98; O6 1.54 1.45 2.04; O7 -1.99 1.07 1.58; Ir(s) 0.54 -0.36 0.10; Ir(s) 1.86 2.02 0.07; Ir(s) -2.24 -0.36 0.05; Ir(s) -0.92 2.04 0.01"}}, "run_times": ["a search for a fragment's poses with the learned potential PET-MAD (102 atoms): 263 s on 16 vCPUs (AMD EPYC).", "a search for a step's saddles with the learned potential PET-MAD (103 atoms): 1,345 s on 16 vCPUs (AMD EPYC).", "rev-vdW-DF2 search for a saddle and its ends in our DFT code, with the learned potential PET-MAD choosing the steps (103 atoms): 697 s on 16 vCPUs (AMD EPYC).", "rev-vdW-DF2 relaxation of a slab in our DFT code (96 atoms): 58 s on 16 vCPUs (AMD EPYC).", "rev-vdW-DF2 single point on a slab in our DFT code, with a search for lower electronic states, 3 runs (96 to 103 atoms): 30 to 457 s each on 16 vCPUs (AMD EPYC).", "r²SCAN+rVV10 single point on a slab in our DFT code, with a search for lower electronic states, 2 runs (96 to 103 atoms): 206 to 211 s each on 16 vCPUs (AMD EPYC).", "optB88-vdW single point on a slab in our DFT code, with a search for lower electronic states, 2 runs (96 to 103 atoms): 52 to 72 s each on 16 vCPUs (AMD EPYC).", "RPBE single point on a slab in our DFT code, with a search for lower electronic states, 2 runs (96 to 103 atoms): 39 to 49 s each on 16 vCPUs (AMD EPYC).", "rev-vdW-DF2 force constants of an adsorbate by finite differences in our DFT code, 2 runs (103 atoms): 335 to 472 s each on 16 vCPUs (AMD EPYC)."]}